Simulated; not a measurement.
{"formula": "HfZrSeS5", "space_group": "Pm", "property": "lattice thermal conductivity", "of": {"temperature_K": 600}, "method": {"name": "the phonons' Boltzmann equation with three-phonon, four-phonon and isotope scattering, and wave-like tunnelling between branches, on forces from r²SCAN+rVV10", "program": "The DFT code, phono3py 4.13 and FourPhonon 1.3, with our own scripts for the force constants", "known_error": "In our test of r²SCAN+rVV10 near 300 K on 14 crystals of layers or chains, and none of molecules, it was typically a factor of 1.4 from the measured value, and mostly too high."}, "notes": ["Hf and Zr are ordered here on sites with like surroundings, over which a real sample may mix them at random. The conductivity is the ordered model's. Scattering by disorder is left out, so the disordered alloy's may be several times lower, above all where it mixes unlike masses.", "The conductivity is a mean over directions, for the perfect lattice as it is at 0 K, whether or not that survives to this temperature.", "The force constants were fitted to the forces in 178 randomly displaced supercells, with Born charges found by perturbation theory with r²SCAN.", "Across weak bonds the value is the least sure: in three layered crystals, other random supercells moved it by 11 to 24%, and the ratio of the best direction to the worst by up to 37%.", "The strongest bonds set the cubic forces' share, which says little of a loosely held atom.", "The carriers' medians are weighted by the heat that each mode carries, and that of the free path needn't be the product of the other two. These medians follow whichever modes still carry the heat, so more scattering can raise them.", "The carriers' speed along a direction is only its part that way, and the figures that name no direction are of the mean.", "Branches are counted from the lowest at each wavevector.", "The phonons' mesh has 1,309 wavevectors, and a listed mode's share of the heat is that of all its equivalent wavevectors together. The modes nearest Γ also stand for the longer waves that the mesh misses, so their shares, and those of the lowest frequencies, depend on the mesh.", "Tunnelling between branches is in the conductivity, and is left out of the shares of the heat and of the medians.", "An element's sites are numbered in the order in which the structure lists them.", "Wavevectors q are in the reciprocal axes of the conventional cell.", "The values leave out spin–orbit coupling.", "The remaining notes are on the crystal's structure and ground state.", "The gap in r²SCAN+rVV10 is typically 20 to 30% too narrow, by our tests."], "caution": "The crystal's structure or ground state is in some doubt; see the notes after the results.", "values": {"conductivity_W_per_m_K": 4.2, "conductivity_by_axis_W_per_m_K": {"a": 4.1, "b": 7.7, "c": 0.79}, "principal_conductivities_W_per_m_K": [0.74, 4.1, 7.7], "isotopically_pure_conductivity_W_per_m_K": 4.2, "conductivity_in_100_nm_grains_W_per_m_K": 2.9, "conductivity_by_axis_within_one_100_nm_grain_W_per_m_K": {"a": 3.0, "b": 5.4, "c": 0.45}, "frequency_below_which_heat_is_carried_in_100_nm_grains_cm-1": {"50%": 62, "90%": 149}, "percent_of_heat_by_the_lowest_three_branches_in_100_nm_grains": 72, "lattice_thermal_diffusivity_mm2_per_s": 2.2, "isochoric_heat_capacity_MJ_per_m3_K": 1.89, "heat_carriers": {"median_free_path_nm": 32, "median_speed_km_per_s": 2.4, "median_lifetime_ps": 11, "percent_of_heat_capacity_that_carries_half_the_heat": 1.3}, "heat_carriers_along_the_best_direction": {"median_speed_km_per_s": 2.4, "median_lifetime_ps": 11, "percent_of_heat_capacity_that_carries_half_the_heat": 0.8}, "heat_carriers_along_the_worst_direction": {"median_speed_km_per_s": 1.6, "median_lifetime_ps": 34, "percent_of_heat_capacity_that_carries_half_the_heat": 0.07}, "frequency_below_which_heat_is_carried_cm-1": {"50%": 51, "90%": 129}, "percent_of_heat_by_frequency_cm-1": {"0 to 20": 12, "20 to 40": 28, "40 to 60": 19, "60 to 80": 17, "80 to 100": 10, "100 to 120": 3, "120 to 140": 3, "140 to 160": 2, "160 to 180": 1, "180 to 200": 1, "over 200": 4}, "percent_of_heat_by_branch": {"1": 23, "2": 26, "3": 31, "4": 5, "5": 3, "6": 2, "7 to 24": 11}, "modes_that_carry_the_most_heat": [{"branch": 3, "at": "q = (0, 1/17, 0)", "equivalent_wavevectors": 2, "frequency_cm-1": 31, "speed_km_per_s": 5.5, "lifetime_ps": 55, "percent_of_heat": 2.9}, {"branch": 3, "at": "q = (0, 1/17, 1/7)", "equivalent_wavevectors": 4, "frequency_cm-1": 33, "speed_km_per_s": 5.1, "lifetime_ps": 32, "percent_of_heat": 2.5}, {"branch": 3, "at": "q = (1/11, 1/17, 0)", "equivalent_wavevectors": 4, "frequency_cm-1": 38, "speed_km_per_s": 4.7, "lifetime_ps": 33, "percent_of_heat": 2.2}, {"branch": 2, "at": "q = (1/11, 0, 0)", "equivalent_wavevectors": 2, "frequency_cm-1": 15, "speed_km_per_s": 2.4, "lifetime_ps": 160, "percent_of_heat": 1.9}, {"branch": 3, "at": "q = (1/11, 1/17, −1/7)", "equivalent_wavevectors": 4, "frequency_cm-1": 38, "speed_km_per_s": 4.5, "lifetime_ps": 29, "percent_of_heat": 1.7}, {"branch": 2, "at": "q = (0, 1/17, 0)", "equivalent_wavevectors": 2, "frequency_cm-1": 14, "speed_km_per_s": 2.6, "lifetime_ps": 140, "percent_of_heat": 1.6}, {"branch": 3, "at": "q = (1/11, 1/17, 1/7)", "equivalent_wavevectors": 4, "frequency_cm-1": 40, "speed_km_per_s": 4.4, "lifetime_ps": 27, "percent_of_heat": 1.4}, {"branch": 1, "at": "q = (0, 1/17, 1/7)", "equivalent_wavevectors": 4, "frequency_cm-1": 15, "speed_km_per_s": 2.4, "lifetime_ps": 74, "percent_of_heat": 1.2}], "heat_capacity_weighted_anharmonic_linewidth_percent_of_frequency": 3.2, "cubic_forces_at_classical_thermal_displacements_percent_of_harmonic": 23, "four_phonon_percent_of_heat_carrying_phonons_scattering": 12, "tunnelling_percent_of_conductivity": 4}, "structure": {"cell": {"a": 5.131, "b": 3.636, "c": 9.22, "beta": 97.88}, "sites": [["Hf", "1a", 0, 0, 0], ["Zr", "1b", 0.4267, 0.5, 0.6975], ["Se", "1a", 0.1695, 0, 0.504], ["S", "1a", 0.4755, 0, 0.9024], ["S", "1a", 0.6064, 0, 0.5358], ["S", "1b", 0.246, 0.5, 0.1679], ["S", "1b", 0.8415, 0.5, 0.171], ["S", "1b", 0.9516, 0.5, 0.7989]], "relaxed_in": "r²SCAN+rVV10", "starting_structure": "a calculated one, made by putting other elements into a structure from the Materials Project or the Crystallography Open Database and relaxing it with the learned potential PET-OMat"}, "ground_state": {"method": "r²SCAN+rVV10", "program": "dft", "energy_above_hull_meV_per_atom": 10, "magnetic_order": "none"}, "notes_on_the_results": {"notes": ["The direction of the lowest principal value lies 1° from the normal to a and b.", "The conductivity would be 17% higher without four-phonon scattering, and 4% lower in the relaxation-time approximation.", "Our own correction for the longest sound waves, which phono3py's mesh samples poorly, gives 9% of the conductivity.", "The grains' walls are taken to scatter every phonon. The conductivity in grains includes 0.15 W/(m K) of tunnelling, which was calculated again with the walls' scattering added to the modes' widths. The values by axis within one grain include tunnelling.", "Tunnelling isn't calculated again for the mean values without four-phonon scattering and with one isotope of each element, but is held at 0.15 W/(m K).", "By the fitted force constants, the lowest optical mode at Γ is 68 cm⁻¹, moving the atoms mostly along a, with 39% of its kinetic energy on Se, 30% on Hf and 23% on S (13% on S2); and the lowest mode of the waves that double the cell, at q = (0, 0, 1/2), is 16 cm⁻¹, moving the atoms mostly along a, with 37% of its kinetic energy on Hf, 30% on S, 19% on Zr and 15% on Se. Under 40 cm⁻¹ the fit can be off by tens of cm⁻¹, and can hide a weak instability. A mode can be low because its atoms are heavy, so these shares needn't show which atom is held most loosely.", "A separate calculation of its harmonic spectrum, by frozen waves, found no imaginary mode at its own wavevectors.", "The remaining notes are on the crystal's structure and ground state.", "The crystal's relaxation moved far from the starting structure."]}, "run_times": {"this_property": ["Drawing of randomly displaced supercells: 2 s on 4 vCPUs (AMD EPYC).", "r²SCAN+rVV10 single point, 128 runs: from 6 s (24 atoms, 16 k-points) to 29 s (40 atoms, 10 k-points) on 16 vCPUs, summing to 21 min.", "r²SCAN+rVV10 single point, 54 runs: from 14 s (24 atoms, 12 k-points) to 33 s (32 atoms, 2×2×2 k-mesh) on 4 vCPUs, summing to 21 min.", "r²SCAN DFPT permittivity and Born charges with their ground state (8 atoms, 150 k-points, 585-point k-mesh for the density and further k-points of its own for the field's response): 1.8 min on 16 vCPUs (Intel Xeon).", "phono3py and FourPhonon, phonon Boltzmann transport with three-phonon scattering and randomly sampled four-phonon processes, after a fit of force constants to given forces (8 atoms, 1,309 three-phonon q-points): 6.3 min on 16 vCPUs (AMD EPYC).", "Together these used 9.2 vCPU-hours."]}}